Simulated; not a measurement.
{"fragment": "OOH", "formula": "HO2", "covered_by": "PhEt*, 3 in the cell, or 1.7 a nm²", "abbreviations": {"PhEt": "ethylbenzene, C8H10"}, "face": "Mo(110)", "about": "Part of a network of reactions for the thermal atomic layer deposition of Mo on itself. The slab was cut from the crystal at rev-vdW-DF2's lattice (a = 3.149 Å), and is 6.7 Å thick, with its lowest 50% of atoms held. In rev-vdW-DF2's tests of this slab with Cl, CO and an adatom, a finer k-mesh than the energies' moved an energy of adsorption by up to 0.03 eV (1.5%), a wider cell (where the site was the same) by 0.02 eV (0.8%), and more held layers by 0.02 eV (0.9%), where the percentages are of those energies' mean size. ", "method": "Plane-wave PAW DFT in our DFT code. rev-vdW-DF2 made the structures and vibrations, from starts that learned potentials proposed, and r²SCAN+rVV10, optB88-vdW and RPBE are single points on those structures. optB88-vdW is close kin to rev-vdW-DF2, so their agreement shows little. RPBE has no dispersion, so it binds large fragments too weakly, to the slab and to each other. A star marks what is adsorbed. Energies are electronic, with no zero-point energy unless they say so. PET-MAD ran with D3 dispersion. The layer's copies are spectators, and whatever the equation names is added to them. Every structure has that same count, which stay whole on the slab but are arranged anew, and its energy is taken against the layer alone, as its own search arranged it, which needn't be the lowest way. What is added can squeeze the spectators into the rest of a small cell, which can cost more than on a wide face at this coverage. Only a metal atom that is added, bare or in a complex, may bond to spectators, and not if one of its ligands is their like. Any other bond to one counts as another species, and so as another step. Whether such a layer would form, or last at a process's temperature, isn't tested here.", "the_layer_alone_in_rev-vdW-DF2": {"copies_by_their_bonds": {"C to 1 Mo (×3); C to 2 Mo (×2); C to 3 Mo": 3}}, "known_errors": ["Against 9 binding energies of H, O and small molecules on Ru, Rh and Ir, derived from measurements, the mean absolute error was 0.33 eV (29% of the mean size) in rev-vdW-DF2, 0.49 (43%) in r²SCAN+rVV10, 0.33 (29%) in optB88-vdW and 0.29 (25%) in RPBE. In rev-vdW-DF2, all of them were too strong. RPBE's error is mostly that of NH₃ and two alkanes, which it binds too weakly or not at all. In rev-vdW-DF2, 7 differences between them of over 0.2 eV (0.61 on average) were 25% off, and 100% had the right sign. So rev-vdW-DF2 missed our pass mark (0.2 eV and 25%, with differences under 50% off and 85% right in sign). Trends between faces are barely tested. No measured case had a halogen, a precursor or a large ligand, or was on Mo or a compound.", "That check is of clean faces. Among spectators only two values were checked, water's binding among O on Ru and CO's barrier to burning among O on Rh (with 0.44 of a layer, against the measured 0.5), and the mean absolute error was 0.18 eV (20% of the mean size) in rev-vdW-DF2, 0.33 (37%) in r²SCAN+rVV10, 0.18 (21%) in optB88-vdW and 0.27 (30%) in RPBE. These are too few for a pass.", "A lower arrangement may exist. A fragment that is no step's reactant has seldom had such a start.", "Of 161 random states and tops on covered faces, a search twice as long from another seed found one lower by over 0.1 eV for 29 (18%), by 1.12 eV at most, and only a higher one for 25. It found one for 1 of the 2 that had none.", "In 14 random cases with no spin in the narrower cells, VASP's r²SCAN+rVV10 gave the saddles' heights over their two ends within 0.008 eV of this program's on average (1.0% of their mean size), and 0.04 eV at worst."], "outcome": "The learned potential PET-MAD found no minimum in which it and the layer both stay whole, with no bond between them that would count here as another species. So DFT didn't run it, which doesn't show that it can't bind.", "its_starts": "it broke up (55 starts); a spectator broke up (1 start)", "run_times": ["a search for a fragment's layers with the learned potential PET-MAD (226 atoms): 3,383 s on 16 vCPUs (AMD EPYC).", "anneals by molecular dynamics, and relaxations with a learned potential, and not DFT (154 atoms): 136 s on one shared H100.", "relaxations with a learned potential, and not DFT (154 atoms): 2 s on one shared H100.", "rev-vdW-DF2 relaxation of a slab in our DFT code, 4 runs (154 atoms): 256 to 524 s each on 16 vCPUs (AMD EPYC).", "a run of our DFT code that needed more memory (154 atoms): 186 s on 16 vCPUs (AMD EPYC).", "rev-vdW-DF2 single point on a slab in our DFT code, with a search for lower electronic states (154 atoms): 259 s on 32 vCPUs (AMD EPYC).", "a search for a fragment's poses with the learned potential PET-MAD (103 atoms): 160 s on 16 vCPUs (AMD EPYC).", "a search for a fragment's poses among spectators with the learned potential PET-MAD (157 atoms): 742 s on 16 vCPUs (Intel Xeon)."]}